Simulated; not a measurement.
{"formula": "HfV6Ge6", "space_group": "P6/mmm", "property": "optical response and colour of a metal", "method": {"name": "r²SCAN", "program": "dft", "known_error": "In our tests on 21 metals, its reflectance near 633 nm missed the measured one by 4 percentage points in the median, but by 19 to 28 in copper, TiN and AuAl₂, and in an earlier test by 38 in VN."}, "notes": ["The spectrum is that of independent particles, without local fields or spin–orbit coupling. The free electrons' damping isn't calculated, but taken as 0.1 eV. The transitions between bands are smeared by 0.1 eV, and their lifetimes, which would smooth peaks and dips, are left out.", "A reflectance is a flat surface's at normal incidence, and the colour is that of its mirror reflection in daylight. They and ε are means over polarisations. The film is free-standing and has that mean ε, and the sunlight is AM1.5G. The sphere is far smaller than the wavelength, and a value for a range is a mean over photon energy.", "The lowest plasmon is taken as the first energy at which ε₁ rises through zero with an ε₂ under 2, or under 5 if that zero is sharp. The strongest peak of energy loss can lie far higher. Over 8 eV ε₁ often grazes zero, so the plasmon can be many eV wide, and another zero could have counted. Its energy hasn't been tested against measurement."], "values": {"unscreened_plasma_energy_of_free_electrons_eV": 2.45, "least_unscreened_plasma_energy_over_polarisations_eV": 2.22, "polarisation_of_plasmon_and_onset": "across c", "lowest_plasmon_eV": 19.55, "interband_onset_eV": null, "reflectance_percent": {"450 nm": 45, "550 nm": 47, "633 nm": 50, "650 nm": 51}, "permittivity_at_633_nm": {"ε1": 3.9, "ε2": 19}, "interband_ε2": {"0.5 eV": 55, "0.75 eV": 54, "1 eV": 37, "1.25 eV": 34, "1.5 eV": 28, "2 eV": 19, "3 eV": 16, "5 eV": 15}, "colour_CIELAB": {"L*": 75, "a*": 1, "b*": 3, "C*": 3}, "sunlight_absorbed_by_an_opaque_piece_percent": 46, "daylight_through_a_10_nm_film_percent": 25, "width_of_hyperbolic_range_eV": 0.0, "absorption_of_a_small_sphere_in_water_um2_per_um3": {"400 to 700 nm": 12, "700 to 1350 nm": 4.7}, "mean_interband_ε2_from_800_to_2500_nm": 42}, "structure": {"cell": {"a": 5.15, "c": 8.391}, "sites": [["Hf", "1a", 0, 0, 0], ["V", "6i", 0.5, 0, 0.2488], ["Ge", "2c", "1/3", "2/3", 0], ["Ge", "2d", "1/3", "2/3", 0.5], ["Ge", "2e", 0, 0, 0.3375]], "relaxed_in": "r²SCAN", "starting_structure": "a calculated one from the Alexandria database"}, "ground_state": {"method": "r²SCAN", "program": "dft", "energy_above_hull_meV_per_atom": 0, "magnetic_order": "none"}, "notes_on_the_results": {"notes": ["The free electrons' plasma energy is 2.45 eV (2.6 across c and 2.2 along c). The plasmon is given for light polarised across c, where the crystal conducts best. That polarisation's ε₁ first rises through zero at 0.36 eV, but with an ε₂ of 52 that is too damped to count as a plasmon. The lowest zero that is sharp, or has little loss, is the plasmon at 19.55 eV.", "For light polarised across c, the ε₂ of the transitions between bands is already over 1 at 0.3 eV, the lowest energy that is looked at, so no onset is given. A clear window, in which it stays under 1 just above the plasmon, is looked for only where the plasmon lies under 5 eV.", "The absorption of a small sphere of it in water has no strong, clear peak between 0.5 and 5 eV, but rises to 32 μm² per μm³ by 5 eV. The sphere's plasmon needs ε₁ near −3.5 and a small ε₂.", "From 3.00 eV to 3.19 eV, ε₁ is negative for one polarisation and positive for another, and that is the widest of several such stretches. But to count as hyperbolic it has to be larger in size than ε₂ in both, and no such range is 0.05 eV wide. Within that stretch it comes nearest at 3.12 eV, where ε is 6.8 + 15i across c and −0.46 + 14i along c."]}, "run_times": {"this_property": ["r²SCAN single point with independent-particle optics (13 atoms, 486 k-points, 190 bands, k·p interpolation between the k-points): 2.0 min on 4 vCPUs (AMD EPYC)."]}}